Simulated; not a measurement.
{"formula": "BaCu5Au7", "space_group": "Imm2", "property": "plasma frequency and Fermi velocity", "method": {"name": "r²SCAN", "program": "The DFT code and BoltzTraP2 26.3.1", "known_error": "In our tests on 28 metals, its plasma frequencies missed the measured ones by 13% in the median and were mostly too high, most of all in the magnets Fe and FeSn, at 1.7 and 2.6 times the measured."}, "notes": ["BoltzTraP2 interpolated the bands from 1220 irreducible k-points. The sums over the Fermi surface are at 300 K, without spin–orbit coupling. The plasma frequency is Drude's, unscreened. All electrons are taken to have one mean free path λ, which isn't calculated. Correlations that make electrons heavier are left out."], "structure": {"cell": {"a": 5.287, "b": 9.133, "c": 9.15}, "sites": [["Ba", "2a", 0, 0, 0], ["Cu", "2b", 0, 0.5, 0.259], ["Cu", "8e", 0.248, 0.255, 0.2481], ["Au", "2a", 0, 0, 0.3462], ["Au", "2a", 0, 0, 0.6596], ["Au", "2b", 0, 0.5, 0.7266], ["Au", "4d", 0, 0.2813, 0.4947], ["Au", "4d", 0, 0.3468, 0.0038]], "relaxed_in": "r²SCAN", "starting_structure": "a calculated one from the Alexandria database"}, "values": {"plasma_frequency_eV": 4.21, "rms_fermi_velocity_1e5_m_per_s": 7.15, "resistivity_times_mean_free_path_1e-16_ohm_m2": 21.4, "lowest_plasma_frequency_eV": 3.54, "highest_plasma_frequency_eV": 4.61, "resistivity_times_mean_free_path_along_best_axis_1e-16_ohm_m2": 18.9, "resistivity_times_mean_free_path_along_worst_axis_1e-16_ohm_m2": 26.0}, "ground_state": {"method": "r²SCAN", "program": "dft", "energy_above_hull_meV_per_atom": 65, "magnetic_order": "none"}, "notes_on_the_results": {"notes": ["The plasma frequency is 4.61 eV along c, 4.41 along b and 3.54 along a, with a root mean square of 4.21. On their own k-mesh, these sums have 0.23 states per eV and atom at the Fermi level.", "The resistivity times λ is 18.9 × 10⁻¹⁶ Ω m² along c, 20.5 along b and 26.0 along a, with a harmonic mean of 21.4."]}, "run_times": {"this_property": ["r²SCAN single point with band energies, 8 runs (13 atoms, 180 k-points): from 18 s (bands at 59 k-points) to 3.8 min (bands at 610 k-points) on 16 vCPUs, summing to 12 min.", "BoltzTraP2, band interpolation and Boltzmann transport, 4 runs (13 atoms, 5 bands): from 6 s (59 irreducible k-points) to 12 s (1,220 irreducible k-points) on 4 vCPUs (AMD EPYC), summing to 31 s.", "Together these used 3.1 vCPU-hours."]}}